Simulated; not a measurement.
{"formula": "Cu7Mn11O24", "space_group": "C2/m", "property": "electric field gradients and quadrupole couplings", "method": {"name": "r²SCAN+U (U = 3 eV on Cu and 1.7 eV on Mn)", "program": "dft", "known_error": "In our tests on 74 crystals, none a known magnet or with a U, 83 quadrupole couplings lay typically 10% from the measured ones, but small ones can be far off, and in four salts with nearly degenerate d orbitals Fe's Mössbauer splittings were mostly 1.6 to 3 times too large."}, "notes": ["The gradients are for atoms at rest. Vzz is the tensor's principal value of largest size. A coupling is the size of eQVzz/h, for the isotope's tabulated quadrupole moment Q (Stone, IAEA, INDC(NDS)-0833, 2021). A site's number counts its element's sites in the structure's order.", "The gradients are those of the magnetic state, whose order, uneven filling of the orbitals or slight distortion can give a site a gradient or an asymmetry that the structure's symmetry forbids. Where it makes a site's atoms differ, the largest is given. An NQR line leaves out the hyperfine field of that order, which would split it.", "The remaining notes are on the crystal's structure and ground state.", "In our tests on ten oxides and oxychlorides of divalent Cu, the gap in r²SCAN with a U missed measured ones by 0.4 eV on average, and was from 1.0 too narrow to 0.4 too wide.", "r²SCAN+U can choose the wrong magnetic order, or give one to a crystal that really has none.", "Where Cu is beyond divalent, the gap and the moments can be false: r²SCAN with a U gave both to LaCuO₃, whose films are paramagnetic metals (Wang et al., arXiv:2504.07369, 2025)."], "caution": "Some of these results are doubtful; see the notes after them.", "values": {"sites": {"Cu1": {"Vzz_1e21_V_per_m2": 23.3, "asymmetry": 0.13, "Vzz_axis": "towards a neighbouring O", "isotope": "63Cu", "quadrupole_coupling_size_MHz": 124, "highest_NQR_line_MHz": 62.1}, "Cu2": {"Vzz_1e21_V_per_m2": 2.17, "asymmetry": 0.98, "isotope": "63Cu", "quadrupole_coupling_size_MHz": 11.6, "highest_NQR_line_MHz": 6.65}, "Cu3": {"Vzz_1e21_V_per_m2": 1.78, "asymmetry": 0.34, "Vzz_axis": "at 43° to its shortest bond (to O)", "isotope": "63Cu", "quadrupole_coupling_size_MHz": 9.46, "highest_NQR_line_MHz": 4.82}, "Mn1": {"Vzz_1e21_V_per_m2": 3.18, "asymmetry": 0.2, "isotope": "55Mn", "quadrupole_coupling_size_MHz": 25.4, "highest_NQR_line_MHz": 7.56}, "Mn2": {"Vzz_1e21_V_per_m2": -4.08, "asymmetry": 0.76, "isotope": "55Mn", "quadrupole_coupling_size_MHz": 32.5, "highest_NQR_line_MHz": 8.94}, "Mn3": {"Vzz_1e21_V_per_m2": -1.7, "asymmetry": 0.15, "isotope": "55Mn", "quadrupole_coupling_size_MHz": 13.6, "highest_NQR_line_MHz": 4.06}, "Mn4": {"Vzz_1e21_V_per_m2": 5.54, "asymmetry": 0.46, "isotope": "55Mn", "quadrupole_coupling_size_MHz": 44.2, "highest_NQR_line_MHz": 12.8}, "Mn5": {"Vzz_1e21_V_per_m2": -2.62, "asymmetry": 0.95, "isotope": "55Mn", "quadrupole_coupling_size_MHz": 20.9, "highest_NQR_line_MHz": 5.58}, "O1": {"Vzz_1e21_V_per_m2": -0.45, "asymmetry": 0.44, "isotope": "17O", "quadrupole_coupling_size_MHz": 0.277, "highest_NQR_line_MHz": 0.08}, "O2": {"Vzz_1e21_V_per_m2": -2.82, "asymmetry": 0.04, "isotope": "17O", "quadrupole_coupling_size_MHz": 1.74, "highest_NQR_line_MHz": 0.523}, "O3": {"Vzz_1e21_V_per_m2": -4.37, "asymmetry": 0.33, "isotope": "17O", "quadrupole_coupling_size_MHz": 2.7, "highest_NQR_line_MHz": 0.795}, "O4": {"Vzz_1e21_V_per_m2": -6.12, "asymmetry": 0.02, "isotope": "17O", "quadrupole_coupling_size_MHz": 3.79, "highest_NQR_line_MHz": 1.14}, "O5": {"Vzz_1e21_V_per_m2": -3.84, "asymmetry": 0.57, "isotope": "17O", "quadrupole_coupling_size_MHz": 2.38, "highest_NQR_line_MHz": 0.675}, "O6": {"Vzz_1e21_V_per_m2": 2.58, "asymmetry": 0.95, "isotope": "17O", "quadrupole_coupling_size_MHz": 1.6, "highest_NQR_line_MHz": 0.426}, "O7": {"Vzz_1e21_V_per_m2": -5.53, "asymmetry": 0.24, "isotope": "17O", "quadrupole_coupling_size_MHz": 3.42, "highest_NQR_line_MHz": 1.02}}}, "structure": {"cell": {"a": 10.115, "b": 17.859, "c": 6.037, "beta": 126.71}, "sites": [["Cu", "2a", 0, 0, 0], ["Cu", "4i", 0.3663, 0, 0.6007], ["Cu", "8j", 0.1233, 0.1664, 0.3626], ["Mn", "2c", 0, 0, 0.5], ["Mn", "4e", 0.25, 0.25, 0], ["Mn", "4g", 0, 0.3365, 0], ["Mn", "4h", 0, 0.3374, 0.5], ["Mn", "8j", 0.2491, 0.0819, 0.9858], ["O", "4i", 0.237, 0, 0.759], ["O", "4i", 0.2421, 0, 0.1914], ["O", "8j", 0.0138, 0.41, 0.7813], ["O", "8j", 0.0171, 0.0753, 0.7421], ["O", "8j", 0.0127, 0.2616, 0.7802], ["O", "8j", 0.2368, 0.339, 0.7779], ["O", "8j", 0.2353, 0.3409, 0.2197]], "relaxed_in": "r²SCAN+U (U = 3 eV on Cu and 1.7 eV on Mn)", "starting_structure": "a calculated one from the Materials Project"}, "ground_state": {"method": "r²SCAN+U", "program": "dft", "energy_above_hull_meV_per_atom": 27, "magnetic_order": "ferrimagnetic", "kind_of_order_is_decided_in_this_method": false}, "notes_on_the_results": {"notes": ["By Löwdin's projections, Cu1's d orbitals hold 9.31 electrons, and dxy + dx²−y² − (dxz + dyz)/2 − dz² is +0.63, with z along the axis of Vzz; Cu2's d orbitals hold 9.71 electrons, and dxy + dx²−y² − (dxz + dyz)/2 − dz² is 0.00, with z along the axis of Vzz; Cu3's d orbitals hold 9.71 electrons, and dxy + dx²−y² − (dxz + dyz)/2 − dz² is +0.01, with z along the axis of Vzz. These counts move charge from anions to cations, so they compare only between sites with like neighbours, and to about 0.03 electron. A positive imbalance makes Vzz more positive, but uneven p orbitals, which aren't counted, often outweigh it.", "Where the asymmetry is near 1, Vzz's sign and axis say little.", "The remaining notes are on the crystal's structure and ground state.", "The magnetic order is undecided, since the lowest states are too close to rank with confidence.", "The electrons with a U may settle in several states, and this is the lowest that a search found in this cell."]}, "run_times": {"this_property": ["r²SCAN+U single point with electric field gradients, 2 runs (42 atoms, spin-polarised): 3.4 min (128 k-points) and 5.0 min (250 k-points) on 16 vCPUs (Intel Xeon).", "r²SCAN+U single point (42 atoms, 192 k-points, spin-polarised): 5.5 min on 16 vCPUs (Intel Xeon).", "Together these used 3.7 vCPU-hours."]}}